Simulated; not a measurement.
{"formula": "Ba2CoUO6", "space_group": "Fm-3m", "property": "magnetic ordering temperature, exchange couplings and magnons", "method": {"name": "r²SCAN+U (U = 2.3 eV on Co and 1 eV on uranium) fit to collinear orders' energies, with a classical Monte Carlo", "program": "The DFT code and UppASD 6.0.2", "known_error": "On oxides and fluorides with a U it was mostly too low, and came within a quarter of the measured ordering temperature for 7 of 9 in our first test but only 1 of 11 in a second, where it gave 0.1 to 2 times the measured one, and it was far too high for a ferromagnetic iodide."}, "notes": ["The couplings are from the energies of collinear orders, with the relaxed crystal held. 13 runs were made, in cells of up to 40 atoms. The k-meshes have 16 to 36 points.", "The Curie–Weiss temperature is much rougher than an ordering temperature, and can have the wrong sign where couplings compete.", "A coupling's neighbours are the number of such pairs that an atom of its first site has, on average.", "With the same couplings, quantum spins S would have mean-field and Curie–Weiss temperatures (S + 1)/S times as large as these classical ones.", "With a U the couplings and magnons may still be too strong. Classical spins order too low, which can hide that in the temperature.", "The values leave out spin–orbit coupling.", "The remaining notes are on the crystal's structure and ground state.", "In our tests on oxides, the gap in r²SCAN with a U missed measured ones by 0.5 eV on average, and was about as often too wide as too narrow.", "With spin–orbit coupling a gap in r²SCAN+U is usually too narrow, so it needn't be nearer the real one than the gap without.", "r²SCAN+U can choose the wrong magnetic order, or give one to a crystal that really has none."], "caution": "Some of these results are doubtful; see the notes after them.", "structure": {"cell": {"a": 8.395}, "sites": [["Ba", "8c", 0.25, 0.25, 0.25], ["Co", "4a", 0, 0, 0], ["U", "4b", 0.5, 0.5, 0.5], ["O", "24e", 0.252, 0, 0]], "relaxed_in": "r²SCAN+U (U = 2.3 eV on Co and 1 eV on uranium)", "starting_structure": "a calculated one from the Materials Project"}, "values": {"neel_temperature_K": 22, "mean_field_temperature_K": 29, "curie_weiss_temperature_K": 24, "model_keeps_the_order": true, "magnon_bandwidth_meV": 9.7, "mean_spins_with_what_they_induce_μB": {"Co": 3.0}, "chief_couplings": [{"pair": "Co–Co", "distance_Å": 5.94, "neighbours": 12, "spins": "67% opposed", "J_meV": -0.07}, {"pair": "Co–Co", "distance_Å": 8.39, "neighbours": 6, "spins": "parallel", "J_meV": 1.19}]}, "measured": ["The measured magnetic order of its Co atoms is ferromagnetic, by magnetic susceptibility and specific heat, on a polycrystal, at low temperature (Hinatsu and Doi, Journal of Solid State Chemistry, 2006).", "The measured Curie temperature of its Co atoms is 9.1 K, by magnetic susceptibility and specific heat, on a polycrystal (Hinatsu and Doi, Journal of Solid State Chemistry, 2006).", "A real order can be non-collinear, or repeat over a longer distance than any of the few arrangements that are calculated."], "ground_state": {"method": "r²SCAN+U", "program": "dft", "energy_above_hull_meV_per_atom": 0, "magnetic_order": "antiferromagnetic"}, "notes_on_the_results": {"notes": ["They are fitted to E = −Σ J e·e over pairs of unit vectors, so a positive J favours parallel spins. There are 4 couplings, out to 8.4 Å, which take in those of longer bonds. The fit misses the energies by 0.01 meV per spin, where those energies span 7.3 meV per spin.", "All of one atom's couplings add up to: Co +7.44 meV. In such a sum each counts as positive where it favours this order. In the model, parallel spins lie 0.57 meV per spin above this order, with the structure held.", "In the model this order is stable against every small turn, so no spiral, canting or other order lies lower.", "The order's stiffness depends on distant couplings, which stand in for all longer ones, so the Monte Carlo's figure is rough.", "The magnons are from linear spin-wave theory without anisotropy, and long waves travel at 1.0 km/s. But the long waves depend too much on distant couplings for that to be given as a value."]}, "run_times": {"this_property": ["r²SCAN+U single point, 2 runs (20 atoms, 36 k-points, spin-polarised): 48 s each on 4 vCPUs (AMD EPYC).", "r²SCAN+U single point, 11 runs (40 atoms, spin-polarised): from 23 s (16 k-points) to 72 s (3×3×3 k-mesh) on 16 vCPUs (AMD EPYC), summing to 7.6 min.", "UppASD, classical Heisenberg Monte Carlo temperature scan with the model's ground state and spin waves (2 spins and 18 couplings per cell, supercells of some thousands of spins): 28 s on 16 vCPUs (AMD EPYC).", "Together these used 2.3 vCPU-hours."]}}